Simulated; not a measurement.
{"formula": "FrVP2S7", "space_group": "C2", "property": "band gap", "method": {"name": "HSE06, without phonons or spin–orbit coupling, but for the values that name the coupling", "program": "dft", "known_error": "In our tests on 44 magnetic insulators of 3d metals, HSE06 missed the measured gap, mostly an edge of absorption, by 0.7 eV on average, and was usually too wide."}, "notes": ["Whether the gap is direct is judged in the zone of the magnetic cell, which is twice as large as the crystal's primitive cell and folds its bands.", "HSE06 can open a false gap in a magnetic chalcogenide, pnictide or intermetallic compound of V, Cr, Fe, Co or Ni that is really a metal, or make a real gap far too wide: in one of our tests three times the measured one.", "That is with the moments along c, and is only an estimate, since a magnet's band edges may be other states in the two methods.", "The remaining notes are on the crystal's structure and ground state.", "Nearly all the compounds of Fr from which the hull is built are copies of like elements' compounds, so a missing competing phase is likelier than usual.", "r²SCAN+rVV10 can choose the wrong magnetic order, or give one to a crystal that really has none."], "structure": {"cell": {"a": 8.63, "b": 9.533, "c": 6.839, "beta": 97.97}, "sites": [["Fr", "2a", 0, 0, 0], ["V", "2b", 0, 0.3954, 0.5], ["P", "4c", 0.1968, 0.7532, 0.5808], ["S", "2b", 0, 0.8895, 0.5], ["S", "4c", 0.1276, 0.581, 0.7155], ["S", "4c", 0.1585, 0.3699, 0.2273], ["S", "4c", 0.1924, 0.2325, 0.6612]], "relaxed_in": "r²SCAN+rVV10", "starting_structure": "a guess, made by putting other elements into another crystal's structure, with its cell estimated from like compounds, by learned potentials and a fit to DFT's volumes"}, "values": {"band_gap_eV": 2.43, "gap_type": "indirect, but nearly direct", "least_direct_gap_eV": 2.44, "band_gap_with_spin_orbit_eV": 2.43}, "ground_state": {"method": "r²SCAN+rVV10", "program": "dft", "energy_above_hull_meV_per_atom": 0, "band_gap_eV": 0.85, "band_gap_with_spin_orbit_eV": 0.85, "magnetic_order": "antiferromagnetic"}, "notes_on_the_results": {"notes": ["Spin–orbit coupling doesn't change the gap in r²SCAN+rVV10 on this structure, and so is taken not to change HSE06's."]}, "run_times": {"this_property": ["HSE06 single point with band energies (22 atoms, 8 k-points, bands at 4 k-points, spin-polarised): 28 s on 32 vCPUs (Intel Xeon)."]}}